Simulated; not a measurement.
{"formula": "Sb2AsSe2", "space_group": "C2/m", "property": "infrared spectrum", "method": {"name": "r²SCAN+rVV10, from the harmonic vibrations at Γ and the Born charges, with the response to a field in r²SCAN", "program": "dft", "known_error": "In our tests of r²SCAN on 200 measured infrared and Raman lines of 41 crystals, half of the frequencies were within 1.6% and nine in ten within 7%, soft ones worst, but no intensity was compared with a measurement."}, "notes": ["By symmetry, the optical modes are 10Ag + 5Bg, seen in Raman spectra alone; and 4Au + 8Bu, seen in infrared spectra alone.", "Only a few kinds of bond are examined in naming a mode's motion, so it may also stretch others.", "The lines are at their harmonic, transverse frequencies. Stability away from Γ wasn't calculated. Intensities are areas, averaged over directions and for a mole of the formula as it's written. A relative one has the largest as 100, and is null where symmetry forbids the line. Brackets give the direction of the field that is absorbed. Only the main shares of the kinetic energy are given.", "The values leave out spin–orbit coupling."], "caution": "Some of these results are doubtful; see the notes after them.", "values": {"infrared_active_lines": 12, "strongest_line_cm-1": null}, "structure": {"cell": {"a": 11.144, "b": 4.035, "c": 12.978, "beta": 114.29}, "sites": [["Sb", "4i", 0.0875, 0, 0.3982], ["Sb", "4i", 0.288, 0, 0.837], ["As", "4i", 0.1145, 0, 0.0117], ["Se", "4i", 0.328, 0, 0.4207], ["Se", "4i", 0.4805, 0, 0.77]], "relaxed_in": "r²SCAN+rVV10", "starting_structure": "a calculated one, made by putting other elements into a structure from the Materials Project or the Crystallography Open Database and relaxing it with the learned potential PET-OMat"}, "ground_state": {"method": "r²SCAN+rVV10", "program": "dft", "energy_above_hull_meV_per_atom": 0, "magnetic_order": "none"}, "notes_on_the_results": {"notes": ["In r²SCAN+rVV10 the gap is only 0.11 eV, under the 0.3 eV that we ask of an infrared spectrum. So the spectrum's numbers are only as calculated, and none but the number of lines counts as a value.", "The Born charges, as means over directions and each element's atoms, are 3.53 for Sb, −0.79 for As and −3.13 for Se. A line's dipole needn't follow from the mean Born charges, since their principal values run from 1.20 to 7.25 for Sb, from −1.06 to −0.41 for As and from −3.97 to −1.54 for Se.", "The remaining notes are on the crystal's structure and ground state.", "In r²SCAN+rVV10, a gap as narrow as this crystal's is often half the real one, or less."]}, "run_times": {"this_property": ["r²SCAN+rVV10 finite-difference Γ-point phonons with their ground state, 2 runs (10 atoms): 3.0 min (180 k-points) and 9.6 min (675 k-points) on 16 vCPUs (AMD EPYC).", "r²SCAN DFPT permittivity and Born charges with their ground state (10 atoms, 180 k-points, further k-points of its own for the field's response): 2.2 min on 16 vCPUs (AMD EPYC).", "Together these used 4.0 vCPU-hours."]}}